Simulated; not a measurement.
{"formula": "Cu2MgSnSe4", "space_group": "I-4", "property": "point defect", "of": {"defect": "Mg on Sn's site"}, "method": {"name": "HSE06 supercell at one k-point, with the atoms held where r²SCAN left them after a search in PBEsol, and corrected for its size", "program": "VASP 6.6.1, with our DFT code for the band gap and the permittivities, our DFT code for the step to the valence-band top, and pydefect 0.10.1 for the correction", "known_error": "This sort of defect wasn't checked systematically, but donors' levels deeper than 0.1 eV were 0.3 eV from measured ones on average, and anion vacancies' 0.5 eV. Any check of this hybrid's levels against measurement, here or in the notes, used r²SCAN's step from the supercell's highest filled level to the valence-band top. None was repeated with the hybrid's own step, which is used here. That step is calculated in our DFT code, and is taken to be the same in VASP."}, "notes": ["Charges from +2 to −2 were calculated, in a supercell of 48 atoms whose images lie 10.8 Å apart. There, at one mean-value k-point, away from Γ, VASP relaxed 14 defect structures with PBEsol, and then, with r²SCAN, the best at each charge that the defect held. A relaxation stops, often at its first step in the second functional, once it is predicted to gain under 4 meV more in the first or 8 meV in the second, and that gain is counted. One that runs out of steps may have up to 50 meV left. The size correction (after Kumagai and Oba) uses a static permittivity of 12.0 to 12.1 by axis, from our DFT code's perturbation theory with r²SCAN. That functional gives this crystal a direct gap of only 0.27 eV, so the permittivity is a rough one, from a coarse k-mesh that avoids the points of high symmetry.", "Each charge's spin was chosen at a k-point that splits degenerate levels, and in PBEsol unless another came close there, so a higher one may be the true one. Only the nearest neighbours are listed, so longer bonds may be left out.", "The remaining notes are on the crystal's structure and ground state.", "r²SCAN puts Cu's and Ag's filled d levels too high, so such a compound's gap is typically 0.6 to 1.1 eV too narrow, and can close."], "caution": "Some of these results are doubtful; see the notes after them.", "structure": {"cell": {"a": 5.754, "c": 11.597}, "sites": [["Cu", "2a", 0, 0, 0], ["Cu", "2c", 0, 0.5, 0.25], ["Mg", "2b", 0, 0, 0.5], ["Sn", "2d", 0, 0.5, 0.75], ["Se", "8g", 0.2267, 0.25, 0.1239]], "relaxed_in": "r²SCAN", "starting_structure": "a calculated one from the Open Quantum Materials Database"}, "values": {"host_band_gap_eV": 0.97, "stable_charges": [0, -1, -2], "transition_levels": [{"charges": "0/-1", "above_valence_band_eV": null, "below_conduction_band_eV": null}, {"charges": "-1/-2", "above_valence_band_eV": null, "below_conduction_band_eV": null}]}, "ground_state": {"method": "r²SCAN", "program": "our DFT code", "energy_above_hull_meV_per_atom": 21, "magnetic_order": "none"}, "notes_on_the_results": {"notes": ["VASP then ran HSE06 on five of the defect's structures and on the perfect cell, with the atoms held. Those are the states that were stable in r²SCAN or might become so, and the hybrid hasn't tested any other charge. The valence-band top is the perfect cell's highest level, moved by HSE06's own step from its k-point to the true top, and the gap of 1.0 eV is HSE06's by our DFT code. These values leave out spin–orbit coupling, which narrows the ground state's gap by 0.03 eV. The step from the perfect cell's highest filled level to the valence-band top is 0.28 eV, by two HSE06 runs in our DFT code on r²SCAN's structures: the perfect supercell at its one k-point, and the crystal's own cell on a k-mesh. Having only one k-point shifts that level, usually downwards through the exact exchange, and counting the step from it cancels that error.", "A carrier is widely spread in the hybrid. In so small a cell its exchange with itself and the size correction then make its level too deep, so that isn't settled. In our tests such acceptors came out 0.15 to 0.35 eV deeper than measured.", "As the Fermi level rises through the gap, the defect's charge goes from 0 to −1, then −2. (0/−1) isn't settled, and came out 0.14 eV above the valence-band top and 0.83 eV below the conduction-band bottom. (−1/−2) isn't settled, and came out 0.49 eV above the valence-band top and 0.48 eV below the conduction-band bottom. No positive state was found to be stable in the gap (though the crossing (+1/0) lies only 0.17 eV inside the valence band).", "Counting from the valence-band top, the study from r²SCAN's energies, in the same gap, has (0/−1) not settled; (−1/−2) at 0.30 eV.", "At a charge of −2, it has 4 Se at 2.55 Å, where Sn had 4 Se at 2.58 Å. At a charge of −1, with one unpaired electron and 59% of the atoms' spin on four Cu and three Se, it has 4 Se at 2.56 Å, where Sn had 4 Se at 2.58 Å. At a charge of 0, with two unpaired electrons, it has 4 Se at 2.57 Å, where Sn had 4 Se at 2.58 Å.", "At a charge of 0 and −1 a carrier has a wide orbital, which in so small a cell gains up to 0.11 eV too much by exchange with itself, so it may be bound that much less."]}, "run_times": {"this_property": ["Our DFT code, r²SCAN single point (8 atoms, 4×4×4 k-mesh): 11 s on 4 vCPUs (AMD EPYC).", "Our DFT code, HSE06 single point with band energies, 2 runs (8 atoms, 75 k-points): 57 s (bands at 1 k-point) and 78 s (bands at 3 k-points) on 16 vCPUs (AMD EPYC).", "Our DFT code, HSE06 single point (8 atoms, 75 k-points): 39 s on 16 vCPUs (AMD EPYC).", "Our DFT code, r²SCAN single point with band energies (8 atoms, 5×5×5 k-mesh, bands at 4 k-points): 13 s on 4 vCPUs (AMD EPYC).", "Our DFT code, r²SCAN DFPT permittivity and Born charges with their ground state (8 atoms, 4×4×4 k-mesh): 3.1 min on 16 vCPUs (AMD EPYC).", "Our DFT code, r²SCAN DFPT Γ-point phonons with their ground state (8 atoms, 4×4×4 k-mesh): 12 min on 16 vCPUs (AMD EPYC).", "pydefect, finite-size charge corrections, 17 runs: 2 to 3 s each on 4 vCPUs, summing to 42 s.", "Our DFT code, HSE06 single point of the perfect supercell for the step to the valence-band top (48 atoms, 1 k-point): 30 s on 16 vCPUs (Intel Xeon).", "Our DFT code, HSE06 single point with band edges for the step to the valence-band top (8 atoms, 125 k-points): 35 s on 16 vCPUs (Intel Xeon).", "Its runs, timed or not, include those on the perfect crystal, and the semilocal search for the defect's structures."]}}